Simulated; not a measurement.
{"formula": "Ce3Si2", "space_group": "P4/mbm", "property": "a calculation that gave no result", "of": {"calculation": "magnetocrystalline anisotropy", "settings": {"functional": "r2SCAN", "self-consistent": false}}, "method": {"name": "magnetocrystalline anisotropy, for the crystal as relaxed in r²SCAN", "program": "dft"}, "notes": ["The remaining notes are on the crystal's structure and ground state.", "r²SCAN leaves the 4f electron of trivalent Ce at the Fermi level, which can make an insulator a metal. A partly filled 4f shell has several states in r²SCAN, and a calculation can end in one that is up to 0.1 eV per atom above the lowest.", "r²SCAN can give a metal moments that are too large, or that the real one lacks, and can choose the wrong order."], "caution": "The crystal's structure or ground state is in some doubt; see the notes after the results.", "structure": {"cell": {"a": 7.793, "c": 4.241}, "sites": [["Ce", "2a", 0, 0, 0], ["Ce", "4h", 0.178, 0.678, 0.5], ["Si", "4g", 0.3893, 0.8893, 0]], "relaxed_in": "r²SCAN", "starting_structure": "a calculated one from the Materials Project"}, "ground_state": {"method": "r²SCAN", "program": "dft", "energy_above_hull_meV_per_atom": 11, "magnetic_order": "ferrimagnetic", "kind_of_order_is_decided_in_this_method": false}, "notes_on_the_results": {"notes": ["The anisotropy is not settled, since the spins' response to spin–orbit coupling could not be solved.", "The remaining notes are on the crystal's structure and ground state.", "The magnetic order is undecided, since the lowest states are too close to rank with confidence.", "In its magnetic order, a distortion strains the crystal by up to 0.3% and shifts atoms by up to 0.02 Å, which is averaged out in the structure that is given."]}, "run_times": {"this_calculation": ["r²SCAN single point with force-theorem magnetic anisotropy, stopped by an error (20 atoms, 108 k-points, spin-polarised): 6.4 min on 16 vCPUs (AMD EPYC)."]}}